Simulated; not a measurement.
{"material": "amorphous Sb₁₂Ga₉Te₇₉", "family": "chalcogenide glasses", "design": {"Ge": 0, "As": 0, "Sb": 12, "Si": 0, "Ga": 9, "chalcogens": {"Te": 100}}, "nominal_atomic_percent": {"Sb": 12, "Ga": 9, "Te": 79.0}, "method": "A learned potential (a NEP fitted to r²SCAN-D3) cooled 16 melts of about 400 atoms from 1400 K at 0.5 K/ps in LAMMPS. The melts were cooled under 0.1 GPa, which was then released. The densities and neighbours are the potential's, at 300 K, over the 16 that stayed amorphous. The mean coordination counts an atom's neighbours, which lie within 1.18 times the sum of the covalent radii. The neighbours are counted in the same way. The rest are means over small cells, which the potential quenched faster. r²SCAN-D3 in the DFT code relaxed the atoms without spin, in a cell whose volume the potential had set, and HSE06 was run on the result. A gap lies between a cell's highest filled and lowest empty levels at Γ. The gap without tail states leaves about four orbitals per hundred atoms out of each band. The formation energy is from the elements' crystals, with no correction. The quench is many orders of magnitude faster than any real melt's, and the glass has no hydrogen or pores, so a deposited film may be denser or lighter. This composition may crystallise or unmix when it is really melted. In tests r²SCAN-D3 lowered the potential's resting cells by 20 to 75 meV/atom, so the potential's structures are approximate. No glass with Sb and without Ge was compared with measurements. In such selenides this potential has given Sb four Se at 2.72 Å, where measured Ge–Ga–Sb–Se glasses have three at 2.58 Å, so this network may be its artefact.", "check_against_measurements": {"summary": "This method's density was compared with 44 bulk chalcogenide glasses. It was 5% low on average and 12% low at worst, and a change between any two was off by 4.4% (root mean square). Between like glasses of one series it did no better than keeping the volume of an atom constant. The error follows the composition, for a reason that is unchecked. Ge–As–Se glasses with at most 25% Ge and at least 60% Se were 6 to 10% too light and GeS₂ 12%, while selenides with 33 to 40% Ge were within 2%, glasses with Ga within about 3%, and tellurides 0 to 5% too light. The number density is the same quantity over the known mean mass, so it has the same errors. No deposited film was compared, and nor was any gap, formation energy or coordination number.", "properties": {"density": {"bar": "met", "least_change_taken_as_resolved": "13%"}, "number density": {"bar": "met", "least_change_taken_as_resolved": "13%"}}}, "density_g_per_cm3": {"mean": 5.801, "standard_error": 0.006}, "atoms_per_nm3": {"mean": 28.707, "standard_error": 0.028}, "mean_coordination": {"mean": 2.806, "standard_error": 0.006}, "formation_energy_ev_per_atom": {"mean": -0.025, "standard_error": 0.006}, "r2scan_gap_ev": {"mean": 0.315, "standard_error": 0.062}, "r2scan_gap_without_tail_states_ev": {"mean": 0.863, "standard_error": 0.031}, "hse06_gap_ev": {"mean": 0.466, "standard_error": 0.086}, "hse06_gap_without_tail_states_ev": {"mean": 1.141, "standard_error": 0.041}, "each_glass_density_g_per_cm3": [5.835, 5.843, 5.817, 5.809, 5.768, 5.814, 5.772, 5.775, 5.77, 5.783, 5.818, 5.808, 5.795, 5.792, 5.814, 5.803], "neighbours": {"Ga": {"Te": {"number": 4.0, "distance_angstrom": 2.65}}, "Sb": {"Te": {"number": 3.948, "distance_angstrom": 2.984}}, "Te": {"Ga": {"number": 0.456, "distance_angstrom": 2.65}, "Sb": {"number": 0.6, "distance_angstrom": 2.984}, "Te": {"number": 1.441, "distance_angstrom": 2.934}}}, "small_cells": {"asked": 6, "relaxed": 6, "with_hse06": 6, "whose_relaxation_ended_early": 0, "with_crystalline_order": 0}, "run_times": ["a learned potential's quench at 0.5 K/ps in LAMMPS, 4 melts to a run, 4 runs (400 atoms): 5,370 to 6,737 s each on 4 vCPUs (AMD EPYC).", "a learned potential's quench of 6 small cells in LAMMPS (78 atoms): 255 s on 4 vCPUs (AMD EPYC).", "r²SCAN-D3 relaxation, 6 runs (77 to 82 atoms): 207 to 612 s each on 16 vCPUs (AMD EPYC, Intel Xeon).", "r²SCAN-D3 single point, 6 runs (77 to 82 atoms): 11 to 23 s each on 16 vCPUs (AMD EPYC).", "HSE06 single point, 6 runs (77 to 82 atoms): 30 to 58 s each on 16 vCPUs (AMD EPYC)."]}